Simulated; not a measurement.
{"formula": "NiMn2Fe3(PO4)6", "space_group": "P1", "property": "band gap", "method": {"name": "HSE06, without phonons or spin–orbit coupling", "program": "dft", "known_error": "In our tests on 44 magnetic insulators of 3d metals, HSE06 missed the measured gap, mostly an edge of absorption, by 0.7 eV on average, and was usually too wide."}, "notes": ["The least direct gap is taken within one spin.", "HSE06's band edges were sought on its k-mesh, at points where the ground state's bands lie at or near their edges, and where its own levels pointed to a narrower gap. So a place that symmetry doesn't fix is usually taken from those bands, and is only rough.", "HSE06 can hold up moments and open a false gap in a compound that is really a metal, as many with one d electron or a mixed valence are.", "Coordinates of k are in the reciprocal axes of the conventional cell.", "The remaining notes are on the crystal's structure and ground state.", "r²SCAN+U can choose the wrong magnetic order, or give one to a crystal that really has none.", "With a U, an order of the d orbitals can distort a crystal far more than it really does."], "caution": "The crystal's structure or ground state is in some doubt; see the notes after the results.", "values": {"band_gap_eV": 1.36, "gap_type": "indirect", "valence_top_at": "zone-boundary point k = (0, 0, 0.5)", "conduction_bottom_at": "zone-boundary point k = (−0.5, 0.5, 0.5)", "least_direct_gap_eV": 1.42, "least_direct_gap_at": "near k = (−0.23, 0.28, 0.4)", "sizes_of_the_largest_moments_within_atomic_spheres_μB": {"Fe": 4.0, "Mn": 3.49, "Ni": 1.08}}, "structure": {"cell": {"a": 8.217, "b": 8.224, "c": 8.528, "alpha": 93.11, "beta": 117.65, "gamma": 117.28}, "sites": [["Ni", "1a", 0, 0, 0], ["Mn", "1a", 0.7022, 0.6315, 0.3414], ["Mn", "1a", 0.7028, 0.1354, 0.8425], ["Fe", "1a", 0.0016, 0.4916, 0.5011], ["Fe", "1a", 0.4063, 0.7756, 0.1889], ["Fe", "1a", 0.4075, 0.2761, 0.6875], ["P", "1a", 0.1812, 0.3801, 0.8803], ["P", "1a", 0.2194, 0.8893, 0.8077], ["P", "1a", 0.493, 0.1924, 0.3777], ["P", "1a", 0.5017, 0.6819, 0.5951], ["P", "1a", 0.9082, 0.5919, 0.093], ["P", "1a", 0.9186, 0.0723, 0.3084], ["O", "1a", 0.0006, 0.2244, 0.9054], ["O", "1a", 0.0408, 0.7388, 0.6074], ["O", "1a", 0.0614, 0.4513, 0.7365], ["O", "1a", 0.0954, 0.9562, 0.8502], ["O", "1a", 0.1316, 0.0961, 0.4509], ["O", "1a", 0.1335, 0.6305, 0.1673], ["O", "1a", 0.2731, 0.6352, 0.5207], ["O", "1a", 0.2757, 0.2963, 0.8125], ["O", "1a", 0.2858, 0.1762, 0.2329], ["O", "1a", 0.3338, 0.8176, 0.9528], ["O", "1a", 0.3724, 0.5333, 0.0757], ["O", "1a", 0.4078, 0.0513, 0.7932], ["O", "1a", 0.516, 0.0328, 0.316], ["O", "1a", 0.5333, 0.5281, 0.6668], ["O", "1a", 0.5356, 0.1958, 0.5749], ["O", "1a", 0.548, 0.6935, 0.436], ["O", "1a", 0.6654, 0.8854, 0.753], ["O", "1a", 0.6806, 0.4006, 0.4104], ["O", "1a", 0.7342, 0.8687, 0.2813], ["O", "1a", 0.7402, 0.3874, 0.932], ["O", "1a", 0.8578, 0.571, 0.2506], ["O", "1a", 0.877, 0.0704, 0.1109], ["O", "1a", 0.8768, 0.746, 0.0262], ["O", "1a", 0.8997, 0.2364, 0.3677]], "relaxed_in": "r²SCAN+U (U = 2.4 eV on Ni, 1.7 eV on Mn and 2.5 eV on Fe)", "starting_structure": "a calculated one from the Alexandria database"}, "ground_state": {"method": "r²SCAN+U", "program": "dft", "energy_above_hull_meV_per_atom": 80, "band_gap_eV": 0.24, "magnetic_order": "ferrimagnetic", "kind_of_order_is_decided_in_this_method": false}, "notes_on_the_results": {"notes": ["Both edges belong to the majority spin.", "The remaining notes are on the crystal's structure and ground state.", "The crystal's relaxation began in space group R3 with 36 atoms in the primitive cell, and didn't keep that symmetry."]}, "run_times": {"this_property": ["HSE06 single point with band energies, 4 runs (36 atoms, 3×3×3 k-mesh, spin-polarised): from 2.8 min (bands at 9 k-points) to 3.2 min (bands at 15 k-points) on 32 vCPUs (AMD EPYC), summing to 12 min."]}}